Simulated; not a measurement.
{"formula": "Tl2EuP4O12", "space_group": "I-4", "property": "relaxed structure and formation energy", "method": {"name": "r²SCAN", "program": "our DFT code", "known_error": "On oxides and halides in our tests, it missed measured formation enthalpies by 0.07 eV per atom and volumes by 1% on average. Its competing phases and elements may have used any of our builds. Put on one zero, their energies agreed within 0.13 meV per atom in nine of ten, but about one magnetic run in fifty ended in another state."}, "notes": ["A learned potential took the relaxation's first steps, and DFT finished it. No distortion of lower symmetry was looked for, except any that an order of spins or orbitals brings, so the crystal may be unstable against one.", "The values with spin–orbit coupling rest on a further run, with no atom moved and the spins started along c. All the others leave it out. In our tests on six compounds, our DFT code and VASP differed by 0.01 eV per atom on average in the coupling's effect on the formation energy.", "The hull is built from a list of measured and predicted phases of these elements, in the same method. Most of those were relaxed by a learned potential and then loosely by DFT, which in a few left the potential's cell as it was.", "Without spin–orbit coupling, which lowers free atoms of Tl, Pb, Bi and Po, the cohesive energy is too high.", "A label such as O1 counts that element's sites, in the structure's order.", "Our list of phases has no other structure of this formula, so none was compared.", "r²SCAN can make the volume of a compound of divalent Eu 5% too small.", "Its two gaps alone don't show whether spin–orbit coupling has inverted the bands.", "With spin–orbit coupling a gap in r²SCAN is usually too narrow, unless the bands are inverted, so it needn't be nearer the real one than the gap without.", "r²SCAN can choose the wrong magnetic order, or give one to a crystal that really has none."], "caution": "Some of these results are doubtful; see the notes after them.", "values": {"formation_energy_eV_per_atom": -2.335, "energy_above_hull_meV_per_atom": 3, "cohesive_energy_eV_per_atom": 5.18, "band_gap_eV": 0.18, "gap_is_direct": false, "least_direct_gap_eV": 0.2, "density_g_per_cm3": 4.95, "volume_Å3_per_atom": 15.47, "magnetic_order": "ferromagnetic", "kind_of_order_is_decided_in_this_method": false, "net_moment_μB_per_formula_unit": 7.0, "formation_energy_with_spin_orbit_eV_per_atom": -2.315, "band_gap_with_spin_orbit_eV": 0.05, "dimensions_of_bonding": 3, "is_polar": false, "nearest_neighbours_Å": {"P–O": 1.48, "Eu–O": 2.55, "Tl–O": 2.87}, "neighbours": {"Tl": "10 O at 2.87 to 3.39 Å and 1 Tl at 3.42 Å", "Eu": "8 O (4 at 2.55 and 4 at 2.65 Å) [EuO₈ triangular dodecahedron]", "P": "4 O (1 at 1.48, 1 at 1.49 and 2 at 1.62 Å)", "O1": "2 P at 1.62 Å (129° apart) and 1 Tl at 3.10 Å", "O2": "1 P at 1.48 Å, 1 Eu at 2.65 Å and 2 Tl at 2.87 and 3.39 Å", "O3": "1 P at 1.49 Å, 1 Eu at 2.55 Å and 2 Tl at 2.98 and 3.03 Å"}, "shortest_distances_of_other_pairs_Å": {"Tl–P": 3.67, "Tl–Eu": 3.89}, "lowest_mixture_of_other_formulas": [{"formula": "TlPO3", "space_group": "P-42_1c", "share_of_atoms": 0.461, "formation_energy_eV_per_atom": -1.987, "structure_is_from": "the Materials Project"}, {"formula": "Eu2P3O10", "space_group": "Cm", "share_of_atoms": 0.296, "formation_energy_eV_per_atom": -2.863, "structure_is_by_analogy": true}, {"formula": "TlEuP4O12", "space_group": "P2_1", "share_of_atoms": 0.237, "formation_energy_eV_per_atom": -2.426, "structure_is_by_analogy": true}, {"formula": "P", "share_of_atoms": 0.007}], "energy_above_that_mixture_meV_per_atom": 3}, "structure": {"cell": {"a": 7.589, "c": 10.208}, "sites": [["Tl", "4e", 0, 0, 0.1676], ["Eu", "2c", 0, 0.5, 0.25], ["P", "8g", 0.1552, 0.2151, 0.531], ["O", "8g", 0.0512, 0.8101, 0.5667], ["O", "8g", 0.1214, 0.6805, 0.0464], ["O", "8g", 0.1877, 0.7493, 0.3428]], "relaxed_in": "r²SCAN", "before_relaxation": {"source": "a guess, made by putting other elements into another crystal's structure, and relaxing or resizing it with learned potentials", "space_group": "I-4", "cell": {"a": 7.667, "c": 10.313}, "sites": [["Tl", "4e", 0, 0, 0.17], ["Eu", "2c", 0, 0.5, 0.25], ["P", "8g", 0.1606, 0.2093, 0.5259], ["O", "8g", 0.0419, 0.811, 0.5665], ["O", "8g", 0.1334, 0.6829, 0.0563], ["O", "8g", 0.1869, 0.739, 0.3515]]}}, "notes_on_the_results": {"notes": ["Through its 10 O, Tl shares faces with 1 Tl and 2 Eu, edges with 4 P, and corners with 4 Tl, 2 Eu and 4 P. Through its 8 O, Eu shares faces with 4 Tl, and corners with 4 Tl and 8 P. Through its 4 O, P shares edges with 2 Tl, and corners with 2 Tl, 2 Eu and 2 P (P–O–P 129°).", "The formation energy is relative to hcp Tl, distorted bcc Eu (antiferromagnetic in r²SCAN), black P (measured enthalpies usually start from red P or else from white P, which lies higher) and O₂ molecules.", "The magnetic order is undecided, since the lowest states are too close to rank with confidence. The spins lie 7.4 Å or more apart and hardly couple, so they would be paramagnetic at all but the lowest temperatures.", "The band gap is indirect, from Γ to the zone-boundary point k = (0, 0, 1). Both edges of the gap belong to the majority spin. The least direct gap within one spin lies at the zone-boundary point k = (0, 0, 1). r²SCAN puts europium's filled 4f states too high, so the real gap may be much wider than r²SCAN's. Here k is in the reciprocal axes of the conventional cell."]}, "run_times": {"relaxation_and_ground_state": ["The learned potential PET-OMat, first guess at the structure, which DFT may not use (19 atoms): 12 s on 4 vCPUs (Intel Xeon).", "Our DFT code, r²SCAN single point, 2 runs (19 atoms, spin-polarised): 21 s (3×3×3 k-mesh) and 21 s (4×4×4 k-mesh, light settings) on 4 vCPUs.", "Our DFT code, r²SCAN single point, 3 runs (spin-polarised): from 16 s (19 atoms, 128 k-points) to 26 s (38 atoms, 32 k-points, light settings) on 16 vCPUs, summing to 65 s.", "Our DFT code, r²SCAN relaxation, 4 runs (spin-polarised): from 15 s (19 atoms, 128 k-points, 2 steps) to 40 s (38 atoms, 64 k-points, 2 steps) on 16 vCPUs (AMD EPYC), summing to 1.8 min.", "Our DFT code, r²SCAN single point with band energies, 3 runs (19 atoms, spin-polarised): from 12 s (4×4×4 k-mesh, bands at 10 k-points) to 27 s (128 k-points, bands at 73 k-points) on 16 vCPUs (AMD EPYC), summing to 54 s.", "Our DFT code, r²SCAN+SOC single point with band energies, 2 runs (19 atoms, 4×4×4 k-mesh): 25 s (with a search for the band edges over many further k-points) and 28 s (bands at 10 k-points) on 16 vCPUs (AMD EPYC).", "Together these used 78 vCPU-minutes."]}}